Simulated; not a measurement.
{"formula": "Zr5Pb3Te", "space_group": "P6_3/mcm", "property": "relaxed structure and formation energy", "method": {"name": "r²SCAN", "program": "dft", "known_error": "On alloys and other crystals with few anions or none in our tests, it missed measured formation enthalpies by 0.05 eV per atom and volumes by 1.5% on average. Its competing phases and elements may have used any of our builds. Put on one zero, their energies agreed within 0.13 meV per atom in nine of ten, but about one magnetic run in fifty ended in another state."}, "notes": ["A learned potential took the relaxation's first steps, and DFT finished it. No distortion of lower symmetry was looked for, except any that an order of spins or orbitals brings, so the crystal may be unstable against one.", "The values with spin–orbit coupling rest on a further run, with no atom moved. All the others leave it out.", "The hull is built from a list of measured and predicted phases of these elements, in the same method. Most of those were relaxed by a learned potential and then loosely by DFT, which in a few left the potential's cell as it was.", "In our tests the cohesive energies of 22 transition metals missed by 0.4 eV per atom on average, and a compound carries its elements' errors in proportion.", "Without spin–orbit coupling, which lowers free atoms of Tl, Pb, Bi and Po, the cohesive energy is too high.", "The states at the Fermi level are averaged over about 0.1 eV.", "A label such as Zr1 counts that element's sites, in the structure's order.", "The formation energy is relative to ω-Zr (lower in r²SCAN than its usual form), fcc Pb and trigonal Te.", "Our list of phases has no other structure of this formula, so none was compared."], "structure": {"cell": {"a": 8.842, "c": 6.193}, "sites": [["Zr", "4d", "1/3", "2/3", 0], ["Zr", "6g", 0.2765, 0, 0.25], ["Pb", "6g", 0.6105, 0, 0.25], ["Te", "2b", 0, 0, 0]], "relaxed_in": "r²SCAN", "before_relaxation": {"source": "a calculated one from the Materials Project", "space_group": "P6_3/mcm", "cell": {"a": 8.846, "c": 6.183}, "sites": [["Zr", "4d", "1/3", "2/3", 0], ["Zr", "6g", 0.2774, 0, 0.25], ["Pb", "6g", 0.6112, 0, 0.25], ["Te", "2b", 0, 0, 0]]}}, "values": {"formation_energy_eV_per_atom": -0.494, "energy_above_hull_meV_per_atom": 35, "cohesive_energy_eV_per_atom": 4.85, "band_gap_eV": 0.0, "states_at_fermi_level_per_eV_per_atom": 0.29, "unenhanced_sommerfeld_coefficient_mJ_per_K2_per_mol_of_atoms": 0.69, "density_g_per_cm3": 9.55, "volume_Å3_per_atom": 23.3, "magnetic_order": "none", "formation_energy_with_spin_orbit_eV_per_atom": -0.503, "band_gap_with_spin_orbit_eV": 0.0, "states_at_fermi_level_with_spin_orbit_per_eV_per_atom": 0.3, "dimensions_of_bonding": 3, "is_polar": false, "nearest_neighbours_Å": {"Zr–Te": 2.89, "Zr–Pb": 2.95, "Zr–Zr": 3.1}, "neighbours": {"Zr1": "8 Zr (2 at 3.10 and 6 at 3.58 Å) and 6 Pb at 3.14 Å", "Zr2": "2 Te at 2.89 Å, 5 Pb (1 at 2.95, 2 at 3.07 and 2 at 3.25 Å) and 4 Zr at 3.58 Å", "Pb": "9 Zr at 2.95 to 3.25 Å", "Te": "6 Zr at 2.89 Å and 2 Te at 3.10 Å"}, "shortest_distances_of_other_pairs_Å": {"Pb–Pb": 3.66}, "lowest_mixture_of_other_formulas": [{"formula": "Zr5Pb4", "space_group": "P6_3/mcm", "share_of_atoms": 0.533, "formation_energy_eV_per_atom": -0.385, "structure_is_by_analogy": true}, {"formula": "Zr20Pb13", "space_group": "P2/m", "share_of_atoms": 0.244, "formation_energy_eV_per_atom": -0.379, "structure_is_by_analogy": true}, {"formula": "ZrTe", "space_group": "P-6m2", "share_of_atoms": 0.222, "formation_energy_eV_per_atom": -1.039, "structure_is_from": "the Materials Project"}], "energy_above_that_mixture_meV_per_atom": 35}, "notes_on_the_results": {"notes": ["The relaxed crystal is itself among the listed phases, one from the Materials Project, and the Materials Project or the COD lists a sample in its space group.", "No lower state came from starting with parallel spins.", "It has no gap, as the valence and conduction bands overlap, by at least 0.32 eV.", "With spin–orbit coupling it has no gap, as the valence and conduction bands overlap by at least 0.21 eV. Without it there is none, as they overlap by at least 0.32 eV. The two overlaps come from different k-points, so a change in them needn't all be the coupling's."]}, "run_times": {"relaxation_and_ground_state": ["r²SCAN single point, 5 runs (18 atoms): from 23 s (288 k-points) to 39 s (96 k-points, spin-polarised, light settings) on 4 vCPUs (Intel Xeon), summing to 2.5 min.", "r²SCAN relaxation (18 atoms, 150 k-points, 5 steps): 27 s on 4 vCPUs (Intel Xeon 6975P-C).", "r²SCAN single point with band energies, 3 runs (18 atoms, 175 k-points): from 31 s (bands at 39 k-points) to 78 s (bands at 53 k-points) on 4 vCPUs, summing to 2.7 min.", "r²SCAN single point with band energies (18 atoms, 175 k-points, bands at 188 k-points): 20 s on 16 vCPUs (AMD EPYC).", "r²SCAN single point with density of states (18 atoms, 80 k-points, 640-point k-mesh for the density of states): 2.6 min on 4 vCPUs (AMD EPYC 7R43).", "r²SCAN+SOC single point with density of states (18 atoms, 80 k-points, 640-point k-mesh for the density of states): 43 s on 16 vCPUs (AMD EPYC).", "r²SCAN+SOC single point with band energies (18 atoms, 80 k-points, bands at 12 k-points): 3 s on one H100 GPU.", "Together these used 50 vCPU-minutes and 3 s of an H100."]}}